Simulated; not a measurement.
{"formula": "KV2Br6", "space_group": "C2/m", "property": "band gap", "method": {"name": "HSE06, without phonons or spin–orbit coupling", "program": "dft", "known_error": "In our tests on 44 magnetic insulators of 3d metals, HSE06 missed the measured gap, mostly an edge of absorption, by 0.7 eV on average, and was usually too wide."}, "notes": ["HSE06 can hold up moments and open a false gap in a compound that is really a metal, as many with one d electron or a mixed valence are.", "Coordinates of k are in the reciprocal axes of the conventional cell.", "The remaining notes are on the crystal's structure and ground state.", "r²SCAN+U+rVV10 can choose the wrong magnetic order, or give one to a crystal that really has none.", "With a U, an order of the d orbitals can distort a crystal far more than it really does."], "caution": "Some of these results are doubtful; see the notes after them.", "structure": {"cell": {"a": 6.698, "b": 11.612, "c": 7.047, "beta": 90.55}, "sites": [["K", "2a", 0, 0, 0], ["V", "4h", 0, 0.3328, 0.5], ["Br", "4i", 0.3745, 0, 0.287], ["Br", "8j", 0.1845, 0.1836, 0.7093]], "relaxed_in": "r²SCAN+U+rVV10 (U = 1 eV on V)", "starting_structure": "a calculated one from the Alexandria database"}, "values": {"band_gap_eV": 1.13, "gap_type": "direct", "valence_top_at": "zone-boundary point k = (0, 1, 0)", "conduction_bottom_at": "zone-boundary point k = (0, 1, 0)", "least_direct_gap_eV": 1.13, "sizes_of_the_largest_moments_within_atomic_spheres_μB": {"V": 2.53}}, "ground_state": {"method": "r²SCAN+U+rVV10", "program": "dft", "energy_above_hull_meV_per_atom": 25, "band_gap_eV": 0.0, "magnetic_order": "ferromagnetic", "kind_of_order_is_decided_in_this_method": false}, "notes_on_the_results": {"notes": ["Both edges belong to the majority spin.", "The valence bands are as high at a point near k = (0.4, 0, 0), to within 0.01 eV.", "HSE06's state is the lower of two that were found with the d or f orbitals filled differently, by 16 meV per atom.", "The structure was relaxed as a metal's, since r²SCAN+U+rVV10 leaves it no gap.", "The remaining notes are on the crystal's structure and ground state.", "The crystal's structure is within 0.1 Å of space group P-31m.", "The crystal's relaxation began in space group P-31m with 9 atoms in the primitive cell, and didn't keep that symmetry.", "The magnetic order is undecided, since the lowest states are too close to rank with confidence.", "The crystal comes out as a metal with its U, which suits insulators: a U favours moments, and an order of charges or orbitals that would open a gap can be missed."]}, "run_times": {"this_property": ["HSE06 single point with band energies (9 atoms, 4×4×4 k-mesh, bands at 5 k-points, spin-polarised): 71 s on 16 vCPUs (Intel Xeon).", "HSE06 single point with band energies, 2 runs (9 atoms, 4×4×4 k-mesh, spin-polarised): 73 s (bands at 8 k-points) and 86 s (bands at 5 k-points) on 32 vCPUs (Intel Xeon).", "PBEsol+U single point, 2 runs (9 atoms, 12 k-points, spin-polarised): 11 to 13 s each on 4 vCPUs (Intel Xeon).", "PBEsol+U search for the lowest filling of the orbitals (9 atoms, 12 k-points, spin-polarised, light settings): 1.8 min on 4 vCPUs (Intel Xeon).", "Together these used 1.9 vCPU-hours."]}}